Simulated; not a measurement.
{"formula": "Sr2Ge3O8", "space_group": "C2/m", "property": "point defect", "of": {"defect": "interstitial H"}, "method": {"name": "DD-RSH-CAM supercell at one k-point, with the atoms held where r²SCAN left them after a search in PBEsol, and corrected for its size", "program": "VASP 6.6.1, with our DFT code for the band gap and the permittivities, and pydefect 0.10.1 for the correction", "known_error": "Hydrogen's levels were 0.13 eV from measured ones on average in eight semiconductors, though in wide gaps it came out deep where a shallow state is also seen."}, "notes": ["Charges from +1 to −1 were calculated, in a supercell of 78 atoms whose images lie 9.9 Å apart. There, at one mean-value k-point, away from Γ, VASP relaxed eleven defect structures with PBEsol, and then, with r²SCAN, the best at each charge that the defect held. A relaxation stops, often at its first step in the second functional, once it is predicted to gain under 4 meV more in the first or 8 meV in the second, and that gain is counted. One that runs out of steps may have up to 50 meV left. The size correction (after Kumagai and Oba) uses a static permittivity of 8.1 to 15.4 by axis.", "Only its likeliest places were calculated, so a lower one may have been missed. Only the nearest neighbours are listed, so longer bonds may be left out.", "In our tests on nine oxides of Zn, Cd or main-group metals, DD-RSH-CAM's gap was always wider than the measured one, by 0.7 eV on average. So this gap may be too wide, and levels may lie nearer one edge or both than is given.", "The remaining notes are on the crystal's structure and ground state.", "The gap in r²SCAN is typically 20 to 30% too narrow, by our tests."], "structure": {"cell": {"a": 11.768, "b": 5.973, "c": 4.969, "beta": 109.83}, "sites": [["Sr", "4i", 0.2778, 0, 0.8312], ["Ge", "2a", 0, 0, 0], ["Ge", "4h", 0, 0.2639, 0.5], ["O", "4i", 0.0936, 0, 0.3969], ["O", "4i", 0.3983, 0, 0.5256], ["O", "8j", 0.0904, 0.218, 0.8828]], "relaxed_in": "r²SCAN", "starting_structure": "a calculated one from the Alexandria database"}, "values": {"host_band_gap_eV": 6.47, "stable_charges": [1, -1], "transition_levels": [{"charges": "+1/-1", "above_valence_band_eV": 5.09, "below_conduction_band_eV": 1.38}]}, "ground_state": {"method": "r²SCAN", "program": "our DFT code", "energy_above_hull_meV_per_atom": 51, "magnetic_order": "none"}, "notes_on_the_results": {"notes": ["VASP then ran DD-RSH-CAM on three of the defect's structures and on the perfect cell, with the atoms held. Those are the states that were stable in r²SCAN or might become so, and the hybrid hasn't tested any other charge. The valence-band top is the perfect cell's highest level, moved by r²SCAN's step from its k-point to the true top, and the gap of 6.5 eV is DD-RSH-CAM's by our DFT code. DD-RSH-CAM's share of exact exchange falls from 100% at short range to 29% at long range, which is the inverse of the crystal's electronic permittivity, and is half way between at 0.3 Å.", "As the Fermi level rises through the gap, the defect's charge goes from +1 to −1. (+1/−1) lies 5.09 eV above the valence-band top and 1.38 eV below the conduction-band bottom. It takes more than one electron at once (negative U), and there the charge 0 lies 1.11 eV higher.", "Counting from the valence-band top, the study from r²SCAN's energies, in HSE06's gap of 4.7 eV, has (+1/−1) at 3.80 eV. That puts (+1/−1) 0.87 eV below HSE06's conduction-band bottom.", "At a charge of +1, it has 1 O at 0.99 Å. At a charge of −1, it has 1 Ge at 1.57 Å and 1 Sr at 2.40 Å, and 2 O atoms have moved 0.6 to 0.7 Å away from it."]}, "run_times": {"this_property": ["Our DFT code, r²SCAN DFPT permittivity and Born charges with their ground state (13 atoms, 60 k-points, further k-points of its own for the field's response): 11 s on 16 vCPUs (AMD EPYC).", "Our DFT code, RPA@r²SCAN dielectric matrix at one q-point with its ground state (13 atoms, 4 k-points, 685 empty bands, 150 eV screening cutoff): 15 s on 16 vCPUs (Intel Xeon).", "Our DFT code, DD-RSH-CAM single point (13 atoms, 32 k-points): 27 s on 16 vCPUs (Intel Xeon).", "Our DFT code, DD-RSH-CAM's screened stand-in single point with band energies (13 atoms, 32 k-points, bands at 2 k-points): 33 s on 16 vCPUs (Intel Xeon).", "Our DFT code, r²SCAN single point (13 atoms, 60 k-points): 10 s on 4 vCPUs (Intel Xeon).", "Our DFT code, HSE06 single point with band energies (13 atoms, 32 k-points, bands at 2 k-points): 39 s on 16 vCPUs (Intel Xeon).", "Our DFT code, r²SCAN single point with band energies (13 atoms, 135 k-points, bands at 4 k-points): 15 s on 4 vCPUs (Intel Xeon).", "Our DFT code, r²SCAN DFPT Γ-point phonons, permittivity and Born charges with their ground state (13 atoms, 60 k-points, further k-points of its own for the field's response): 25 s on 16 vCPUs (AMD EPYC).", "pydefect, finite-size charge corrections, 16 runs: 2 to 3 s each on 4 vCPUs (Intel Xeon), summing to 33 s.", "Its runs, timed or not, include those on the perfect crystal, and the semilocal search for the defect's structures."]}}